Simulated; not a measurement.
{"formula": "Y2TiO5", "space_group": "Pnma", "property": "pair of antisites", "of": {"defect": "Ti and Y on each other's sites", "charge": 0}, "method": {"name": "r²SCAN supercell, relaxed in a fixed cell", "program": "dft", "known_error": "It wasn't checked against measurement; in seven tests a larger cell changed it by up to 0.34 eV, and may change it by more where the two atoms aren't neighbours or leave their sites."}, "notes": ["Two nearby atoms of unlike elements, from among Ti and Y, were exchanged in a supercell of 96 atoms that repeats every 10.3 Å, and all atoms were relaxed in the fixed cell.", "Only the neutral defect was calculated, though in a crystal with a gap a charged one may cost less.", "An element's sites are numbered in the order in which the structure lists them.", "The remaining notes are on the crystal's structure and ground state.", "In a wide-gap oxide of Ti, V, Nb, Ta, Mo or W, the gap in r²SCAN is typically 0 to 15% below the measured edge of absorption, by our tests."], "structure": {"cell": {"a": 10.34, "b": 3.687, "c": 11.242}, "sites": [["Y", "4c", 0.1158, 0.25, 0.2232], ["Y", "4c", 0.1363, 0.25, 0.5563], ["Ti", "4c", 0.1735, 0.25, 0.8809], ["O", "4c", 0.0063, 0.25, 0.846], ["O", "4c", 0.2248, 0.25, 0.0429], ["O", "4c", 0.256, 0.25, 0.7299], ["O", "4c", 0.2653, 0.25, 0.3836], ["O", "4c", 0.4944, 0.25, 0.1052]], "relaxed_in": "r²SCAN", "starting_structure": "a calculated one from the Materials Project"}, "values": {"energy_to_exchange_two_nearby_atoms_eV": 2.92}, "ground_state": {"method": "r²SCAN", "program": "dft", "energy_above_hull_meV_per_atom": 0, "magnetic_order": "none"}, "notes_on_the_results": {"notes": ["The cheapest pair is Ti–Y1 (3.70 Å), whose exchange takes 2.92 eV.", "The mean distance to the atoms that were nearest to each site goes from 1.89 to 2.15 Å with Y on Ti's site (5 O) and from 2.32 to 2.16 Å with Ti on Y1's site (7 O, which end at 1.89 to 2.93 Å). The distances that shorten by 0.4 Å or more, to under 3.6 Å, are 1 O–Ti from 2.37 to 1.89 Å, 1 O–O from 3.28 to 2.67 Å, 1 O–O from 3.27 to 2.83 Å and 1 O–O from 3.67 to 3.06 Å. One O atom moves by 0.7 Å.", "The crystal's gap in r²SCAN is 3.86 eV, and the swap leaves 2.0 empty states in it, about 3.5 eV above the valence band. Further empty levels lie down to about 0.2 eV under the conduction band.", "A learned potential (PET-OMat) gave DFT its first guesses, and found no other low minimum by pushing the atoms around this pair, leaving aside any in which it goes back. Also relaxed: Ti–Y2 (3.34 Å), 0.37 eV higher; Ti–Y2 (3.67 Å) from a pushed guess, 0.45 eV higher; Ti–Y1 (3.36 Å), 0.45 eV higher; Ti–Y2 (3.67 Å) from its first guess, 0.48 eV higher."]}, "run_times": {"this_property": ["The learned potential PET-OMat, relaxations of a supercell with an antisite pair (96 atoms, 4 defect positions): 85 s on 16 vCPUs (AMD EPYC).", "r²SCAN relaxation in a fixed cell, 6 runs (96 atoms, 4 k-points): from 24 s (6 steps) to 32 s (7 steps) on 16 vCPUs (AMD EPYC), summing to 2.8 min.", "r²SCAN single point, 12 runs: from 7 s (32 atoms, 81 k-points) to 78 s (96 atoms, 3×3×3 k-mesh) on 16 vCPUs (AMD EPYC), summing to 6.7 min.", "r²SCAN single point (32 atoms, 12 k-points): 11 s on 4 vCPUs (AMD EPYC).", "Together these used 2.9 vCPU-hours.", "Its runs, timed or not, include those on the perfect crystal."]}}